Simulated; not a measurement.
{"material": "ZrO2 with Al on 3.12% of the cation sites, Y on 3.12% of the cation sites and compensating vacancies on 1.56% of the O sites, stress-free", "wanted": "its permittivity, stiffness and piezoelectric constants", "series": ["Fluorite oxides with 1 Al on cation sites, 1 Y on cation sites and 1 anion vacancy, in a cell of 32 formula units, stress-free: the host changes", "ZrO2 with 1 Al on cation sites, 1 X on cation sites and 1 anion vacancy, in a cell of 32 formula units, stress-free: the element X changes", "ZrO2 with n Al on cation sites, n Y on cation sites and n anion vacancies, in a cell of 32 formula units, stress-free: the number n changes"], "method": "Plane-wave PAW DFT in our DFT code, at 0 K, in a neutral periodic cell of 32 formula units, Zr30AlYO63, with a smooth cutoff centred at 570 eV (510 in HSE06). Structures were searched with the learned potential PET-MAD, and relaxed on the forces of r²SCAN+rVV10. The cations are in one fixed quasi-random arrangement. Vacancies and guest anions are on the lowest sites that a search of each stress-free phase found. The search for the tetragonal phase leans against forms in which Hf and Zr lose their eighth bond, so such a form can lie lower. The cell's edges are relaxed and its angles held, but for the monoclinic one. Values in r²SCAN, PBEsol, LDA and HSE06 are each relaxed again in that functional, on its own lattice. Gaps are between the last filled and the first empty level on four k-points that include Γ, after a search for lower electronic states. Optical permittivities and Born charges are by perturbation theory, on k-points that our DFT code refines. The ions' harmonic response, the stiffness and the Berry phases are by finite differences on the k-point (¼, ¼, ¼), and in HSE06 on those four points.", "definitions": "Permittivities are relative and at fixed strain, stiffnesses are at fixed field, and piezoelectric constants are the proper ones. All are those of one domain, with no part from moving walls, hopping defects or a change of phase. Axes 1, 2 and 3 are x, y and z, which lie along or near each cell's a, b and c. In the polar phase a is the long axis, and c points along the polarisation as counted from the fluorite structure. The tetragonal phase has a cell like the fluorite's, and its fourfold axis is that of its largest shift, which is usually a. d33f is along c, with the plane across it clamped. A mean is a third of the trace. The effective polar frequency is that at which one vibration with all the Born charges' strength would give the ions' part of the permittivity. The shifts are means along axis 3, for a field or a strain along it, and linearity is tested only there. Coordinations are Hoppe's effective ones.", "known_errors": ["Mean errors of r²SCAN+rVV10 against measurements at room temperature, with marks that were set beforehand: monoclinic and polar fluorites' static permittivity, 17% on 4 values (mark 25%); bulk yttria-stabilised zirconia's static permittivity, 21% on 4 values (mark 20%) and 44% on 1 change with doping, which misses; doped tetragonal and cubic films' static permittivity, 41% on 6 values (mark 25%), which misses; yttria-stabilised zirconia's optical permittivity, 9% on 1 value (mark 10%).", "For HfO2 and its alloys alone, the sizes were off by these amounts: static permittivity −31 to +145% (8 values).", "For ZrO2 and its alloys alone, the sizes were off by these amounts: static permittivity −11 to +27% (6 values); optical permittivity +9% (1 value).", "Laboratories differ by up to about half on these permittivities. Stiffnesses, piezoelectric constants, strained films and uncompensated vacancies weren't checked against measurements.", "Against denser k-meshes, in one or two doped cells, the semilocal permittivities, stiffnesses and e33 moved by 0.2% at most, and the shears' e by under 2%, but the one k-point splits tetragonal HfO2's two equal principal values by up to 6%.", "In 16 polar cells VASP, along our DFT code's patterns of shifts, differed on average by 2.9% in the ions' part of ε33, 3.7% in e33 and 0.6% in C33.", "In 3 doped hafnias, the standard deviation between two or three quasi-random arrangements was 0 to 2% in the monoclinic phase's mean static permittivity, 1 to 5% in the polar one's, 18 to 39% in the tetragonal one's and 7 to 43% in e33.", "In 5 doped zirconias, the standard deviation between two or three quasi-random arrangements was 0 to 1% in the monoclinic phase's mean static permittivity, 1 to 10% in the polar one's, 2 to 7% in the tetragonal one's and 3 to 32% in e33."], "phases": {"polar orthorhombic (Pca2₁)": {"mean_static_permittivity": {"r²SCAN+rVV10": 25.3, "r²SCAN": 26.1, "PBEsol": 26.6, "LDA": 25.0, "HSE06": 25.2}, "static_permittivity_11_22_33": {"r²SCAN+rVV10": [20.5, 26.7, 28.6], "r²SCAN": [21.0, 27.8, 29.6], "PBEsol": [21.8, 28.6, 29.5], "LDA": [20.5, 26.5, 27.8], "HSE06": [20.3, 26.8, 28.6]}, "mean_optical_permittivity": {"r²SCAN+rVV10": 4.93, "r²SCAN": 4.9, "PBEsol": 5.38, "LDA": 5.36, "HSE06": 4.57}, "e33_C_per_m2": {"r²SCAN+rVV10": -1.63, "r²SCAN": -1.46, "PBEsol": -1.55, "LDA": -1.79, "HSE06": -1.39}, "e31_C_per_m2": {"r²SCAN+rVV10": -1.65, "r²SCAN": -1.91, "PBEsol": -1.56, "LDA": -1.15, "HSE06": -2.0}, "e32_C_per_m2": {"r²SCAN+rVV10": -1.78, "r²SCAN": -1.74, "PBEsol": -1.69, "LDA": -1.66, "HSE06": -1.66}, "e15_C_per_m2": {"r²SCAN+rVV10": -0.2, "r²SCAN": -0.26, "PBEsol": -0.2, "LDA": -0.11, "HSE06": -0.29}, "e24_C_per_m2": {"r²SCAN+rVV10": 0.8, "r²SCAN": 0.8, "PBEsol": 0.84, "LDA": 0.87, "HSE06": 0.7}, "d33_pm_per_V": {"r²SCAN+rVV10": -2.6, "r²SCAN": -2.0, "PBEsol": -2.6, "LDA": -3.6, "HSE06": -1.7}, "d31_pm_per_V": {"r²SCAN+rVV10": -3.1, "r²SCAN": -4.6, "PBEsol": -2.9, "LDA": -0.8, "HSE06": -5.4}, "d32_pm_per_V": {"r²SCAN+rVV10": -2.8, "r²SCAN": -2.5, "PBEsol": -2.8, "LDA": -2.8, "HSE06": -2.1}, "d15_pm_per_V": {"r²SCAN+rVV10": -2.7, "r²SCAN": -3.9, "PBEsol": -2.9, "LDA": -1.3, "HSE06": -4.6}, "d24_pm_per_V": {"r²SCAN+rVV10": 10.3, "r²SCAN": 10.5, "PBEsol": 11.6, "LDA": 11.4, "HSE06": 9.0}, "d33f_pm_per_V": {"r²SCAN+rVV10": -4.4, "r²SCAN": -3.93, "PBEsol": -4.32, "LDA": -4.81, "HSE06": -3.63}, "C11_C22_C33_GPa": {"r²SCAN+rVV10": [333, 376, 373], "r²SCAN": [310, 374, 375], "PBEsol": [324, 363, 360], "LDA": [360, 381, 373], "HSE06": [304, 388, 388]}, "C23_C13_C12_GPa": {"r²SCAN+rVV10": [126, 102, 133], "r²SCAN": [126, 93, 123], "PBEsol": [124, 102, 131], "LDA": [131, 119, 150], "HSE06": [129, 89, 120]}, "C44_C55_C66_GPa": {"r²SCAN+rVV10": [78, 73, 109], "r²SCAN": [77, 66, 103], "PBEsol": [73, 69, 104], "LDA": [77, 78, 114], "HSE06": [80, 63, 104]}, "Hill_bulk_and_shear_moduli_GPa": {"r²SCAN+rVV10": [200, 98], "r²SCAN": [192, 94], "PBEsol": [195, 93], "LDA": [213, 99], "HSE06": [193, 95]}, "gap_eV": {"r²SCAN+rVV10": 4.04, "r²SCAN": 4.12, "PBEsol": 3.62, "LDA": 3.58, "HSE06": 5.27}, "lattice_constants_A": {"r²SCAN+rVV10": [5.275, 5.07, 5.1], "r²SCAN": [5.293, 5.08, 5.113], "PBEsol": [5.26, 5.059, 5.088], "LDA": [5.213, 5.025, 5.048], "HSE06": [5.278, 5.065, 5.099]}, "what_explains_them_in_r²SCAN+rVV10": {"volume_per_cation_site_A3": 34.09, "density_g_per_cm3": 5.876, "by_element": {"Al": {"coordination": 4.9, "bond_A": 1.881, "bader_charge_e": 2.57, "mean_born_charge_e": 3.12, "shift_against_O_pm_per_MV_per_cm": 0.82, "shift_against_O_pm_per_percent_of_strain": -1.4}, "Zr": {"coordination": 6.6, "bond_A": 2.14, "bader_charge_e": 2.69, "mean_born_charge_e": 5.34, "shift_against_O_pm_per_MV_per_cm": 1.02, "shift_against_O_pm_per_percent_of_strain": -1.18}, "Y": {"coordination": 6.9, "bond_A": 2.264, "bader_charge_e": 2.25, "mean_born_charge_e": 4.0, "shift_against_O_pm_per_MV_per_cm": 1.08, "shift_against_O_pm_per_percent_of_strain": -1.64}, "O": {"coordination": 3.3, "bond_A": 2.132, "bader_charge_e": -1.36, "mean_born_charge_e": -2.65}}, "largest_shear_stress_that_the_held_shape_leaves_GPa": 0.9, "anions'_mean_polar_shift_A": 0.25, "vacancies'_and_guest_anions'_sites": [{"what": "anion vacancy", "bonded_sites": ["Al", "Zr", "Zr"], "nearest_dopant_A": 2.0}], "effective_polar_frequency_per_cm": 298, "ions'_part_of_the_permittivity_33": {"linear": 23.7, "between fields of ±1 MV/cm": 23.8}, "with_the_ions_clamped": {"e33_C_per_m2": 0.59, "C33_GPa": 422}, "ions'_part_of_e33_C_per_m2": {"linear": -2.23, "between strains of ±0.5%": -2.23}}}, "tetragonal (P4₂/nmc)": {"mean_static_permittivity": {"r²SCAN+rVV10": 41.2, "r²SCAN": 47.9, "PBEsol": 44.0, "LDA": 36.6, "HSE06": 45.5}, "static_permittivity's_principal_values": {"r²SCAN+rVV10": [19.8, 49.5, 54.3], "r²SCAN": [19.6, 58.5, 65.6], "PBEsol": [21.3, 53.0, 57.8], "LDA": [22.1, 43.1, 44.6], "HSE06": [19.7, 54.0, 62.6]}, "mean_optical_permittivity": {"r²SCAN+rVV10": 5.0, "r²SCAN": 4.97, "PBEsol": 5.46, "LDA": 5.47, "HSE06": 4.64}, "Hill_bulk_and_shear_moduli_GPa": {"r²SCAN+rVV10": [186, 66]}, "gap_eV": {"r²SCAN+rVV10": 4.43, "r²SCAN": 4.43, "PBEsol": 3.93, "LDA": 3.93, "HSE06": 5.58}, "lattice_constants_A": {"r²SCAN+rVV10": [5.19, 5.084, 5.083], "r²SCAN": [5.216, 5.095, 5.095], "PBEsol": [5.168, 5.072, 5.07], "LDA": [5.1, 5.036, 5.032], "HSE06": [5.193, 5.078, 5.078]}, "share_of_Hf_and_Zr_with_eight_bonds_of_those_that_vacancies_allow": {"r²SCAN+rVV10": 0.95, "r²SCAN": 0.95, "PBEsol": 0.95, "LDA": 0.99, "HSE06": 0.95}, "what_explains_them_in_r²SCAN+rVV10": {"volume_per_cation_site_A3": 33.53, "density_g_per_cm3": 5.974, "by_element": {"Al": {"coordination": 4.0, "bond_A": 1.819, "bader_charge_e": 2.59, "mean_born_charge_e": 3.21, "shift_against_O_pm_per_MV_per_cm": 0.96}, "Zr": {"coordination": 6.6, "bond_A": 2.149, "bader_charge_e": 2.69, "mean_born_charge_e": 5.39, "shift_against_O_pm_per_MV_per_cm": 1.92}, "Y": {"coordination": 7.7, "bond_A": 2.322, "bader_charge_e": 2.26, "mean_born_charge_e": 4.0, "shift_against_O_pm_per_MV_per_cm": 1.14}, "O": {"coordination": 3.3, "bond_A": 2.139, "bader_charge_e": -1.36, "mean_born_charge_e": -2.68}}, "largest_shear_stress_that_the_held_shape_leaves_GPa": 0.6, "anions'_mean_tetragonal_shift_along_a_b_c_A": [0.26, 0.05, 0.02], "vacancies'_and_guest_anions'_sites": [{"what": "anion vacancy", "bonded_sites": ["Zr", "Zr", "Zr", "Zr"], "nearest_dopant_A": 4.3}], "effective_polar_frequency_per_cm": 226, "ions'_part_of_the_permittivity_33": {"linear": 46.7, "between fields of ±1 MV/cm": 46.7}}}, "monoclinic (P2₁/c)": {"mean_static_permittivity": {"r²SCAN+rVV10": 19.6, "r²SCAN": 20.0, "PBEsol": 20.7, "LDA": 19.4, "HSE06": 19.3}, "static_permittivity's_principal_values": {"r²SCAN+rVV10": [16.6, 20.6, 21.6], "r²SCAN": [17.1, 21.0, 22.0], "PBEsol": [17.5, 21.7, 22.9], "LDA": [16.4, 20.3, 21.5], "HSE06": [16.7, 20.1, 21.0]}, "mean_optical_permittivity": {"r²SCAN+rVV10": 4.8, "r²SCAN": 4.77, "PBEsol": 5.21, "LDA": 5.2, "HSE06": 4.44}, "Hill_bulk_and_shear_moduli_GPa": {"r²SCAN+rVV10": [175, 92]}, "gap_eV": {"r²SCAN+rVV10": 4.14, "r²SCAN": 4.13, "PBEsol": 3.65, "LDA": 3.65, "HSE06": 5.24}, "lattice_constants_A": {"r²SCAN+rVV10": [5.281, 5.14, 5.22], "r²SCAN": [5.314, 5.162, 5.22], "PBEsol": [5.284, 5.137, 5.203], "LDA": [5.231, 5.095, 5.171], "HSE06": [5.307, 5.159, 5.195]}, "what_explains_them_in_r²SCAN+rVV10": {"angles_deg": [90.0, 90.0, 99.3], "volume_per_cation_site_A3": 34.96, "density_g_per_cm3": 5.731, "by_element": {"Al": {"coordination": 4.9, "bond_A": 1.906, "bader_charge_e": 2.59, "mean_born_charge_e": 3.35, "shift_against_O_pm_per_MV_per_cm": 0.57}, "Zr": {"coordination": 6.6, "bond_A": 2.139, "bader_charge_e": 2.68, "mean_born_charge_e": 5.26, "shift_against_O_pm_per_MV_per_cm": 0.58}, "Y": {"coordination": 6.8, "bond_A": 2.259, "bader_charge_e": 2.24, "mean_born_charge_e": 3.96, "shift_against_O_pm_per_MV_per_cm": 0.5}, "O": {"coordination": 3.4, "bond_A": 2.133, "bader_charge_e": -1.35, "mean_born_charge_e": -2.62}}, "largest_shear_stress_that_the_held_shape_leaves_GPa": 0.5, "vacancies'_and_guest_anions'_sites": [{"what": "anion vacancy", "bonded_sites": ["Al", "Zr", "Zr"], "nearest_dopant_A": 2.0}], "effective_polar_frequency_per_cm": 345, "ions'_part_of_the_permittivity_33": {"linear": 15.7, "between fields of ±1 MV/cm": 15.7}}}}, "changes": {"from": "ZrO2, stress-free", "the polar phase's mean static permittivity": {"r²SCAN+rVV10": 0.3, "r²SCAN": 0.3, "PBEsol": 0.2, "LDA": 0.5, "HSE06": 0.4, "methods_agree_on_the_sign": "too close to tell"}, "the polar phase's e33, in C/m²": {"r²SCAN+rVV10": 0.03, "r²SCAN": 0.02, "PBEsol": 0.01, "LDA": -0.01, "HSE06": 0.02, "methods_agree_on_the_sign": "too close to tell"}, "the polar phase's d33 with its plane clamped, in pm/V": {"r²SCAN+rVV10": 0.03, "r²SCAN": -0.03, "PBEsol": -0.03, "LDA": -0.05, "HSE06": -0.07, "methods_agree_on_the_sign": "too close to tell"}, "the tetragonal phase's mean static permittivity": {"r²SCAN+rVV10": -7.5, "r²SCAN": -8.9, "PBEsol": -7.5, "LDA": -3.6, "HSE06": -6.8, "methods_agree_on_the_sign": "yes"}, "the monoclinic phase's mean static permittivity": {"r²SCAN+rVV10": -0.2, "r²SCAN": -0.1, "PBEsol": 0.1, "LDA": -0.1, "HSE06": 0.1, "methods_agree_on_the_sign": "too close to tell"}}, "r²SCAN+rVV10_structure_of_the_polar_phase": {"cell_A": [[10.55, 0.0, 0.0], [0.0, 10.139, 0.0], [0.0, 0.0, 10.2]], "fractional_positions": {"Al": "0.9462 0.9707 0.9664", "Zr": "0.9861 0.9910 0.5033; 0.0118 0.7604 0.7561; 0.0186 0.7595 0.2484; 0.9869 0.4871 0.0017; 0.9860 0.4955 0.5034; 0.0133 0.2566 0.7521; 0.0122 0.2645 0.2666; 0.7582 0.9953 0.7425; 0.7757 0.9919 0.2425; 0.7340 0.7534 0.0011; 0.7361 0.7586 0.4975; 0.7679 0.4925 0.2518; 0.7401 0.2558 0.0008; 0.7346 0.2580 0.5006; 0.4844 0.9919 0.0020; 0.4854 0.9886 0.5012; 0.5141 0.7590 0.7516; 0.5175 0.7593 0.2530; 0.4907 0.4946 0.9998; 0.4854 0.4904 0.4999; 0.5160 0.2596 0.7487; 0.5198 0.2569 0.2500; 0.2612 0.9946 0.7548; 0.2666 0.9899 0.2560; 0.2333 0.7594 0.0048; 0.2339 0.7590 0.5059; 0.2628 0.4991 0.7489; 0.2665 0.4934 0.2484; 0.2541 0.2623 0.9897; 0.2370 0.2584 0.5016", "Y": "0.7634 0.4927 0.7501", "O": "0.8504 0.8592 0.8678; 0.8844 0.8546 0.6210; 0.8669 0.8564 0.3676; 0.8965 0.8568 0.1108; 0.9364 0.5973 0.8349; 0.8223 0.5937 0.5609; 0.9366 0.5891 0.3198; 0.8186 0.5880 0.0736; 0.8746 0.3470 0.8807; 0.8875 0.3522 0.6223; 0.8673 0.3567 0.3778; 0.8898 0.3532 0.1300; 0.9325 0.0838 0.8169; 0.8173 0.0897 0.5675; 0.9376 0.0911 0.3228; 0.8488 0.0920 0.0628; 0.6059 0.9006 0.8728; 0.6331 0.8897 0.6228; 0.6172 0.8946 0.3739; 0.6425 0.8929 0.1236; 0.6738 0.6663 0.8309; 0.5703 0.6557 0.5739; 0.6835 0.6582 0.3212; 0.5680 0.6585 0.0772; 0.6130 0.3858 0.8792; 0.6286 0.3870 0.6194; 0.6168 0.3915 0.3734; 0.6417 0.3912 0.1247; 0.6832 0.1592 0.8227; 0.5712 0.1510 0.5764; 0.6897 0.1582 0.3171; 0.5761 0.1524 0.0757; 0.3571 0.8631 0.8777; 0.3827 0.8587 0.6278; 0.3669 0.8541 0.3781; 0.3923 0.8587 0.1264; 0.4306 0.5949 0.8245; 0.3205 0.5925 0.5729; 0.4330 0.5896 0.3200; 0.3178 0.5879 0.0721; 0.3683 0.3643 0.8693; 0.3836 0.3564 0.6231; 0.3649 0.3563 0.3717; 0.3945 0.3568 0.1206; 0.4239 0.1029 0.8339; 0.3186 0.0930 0.5791; 0.4349 0.0925 0.3262; 0.3083 0.0935 0.0781; 0.0934 0.8931 0.8971; 0.1333 0.8947 0.6350; 0.1163 0.8910 0.3838; 0.1495 0.8790 0.1410; 0.1836 0.6669 0.8226; 0.0713 0.6574 0.5809; 0.1846 0.6548 0.3303; 0.0767 0.6426 0.0835; 0.1210 0.3967 0.8753; 0.1361 0.3915 0.6260; 0.1169 0.3955 0.3767; 0.1366 0.3567 0.1237; 0.1747 0.1560 0.8348; 0.0698 0.1572 0.5733; 0.1796 0.1564 0.3232"}}, "run_times": ["one phase's search with PET-MAD, and its r²SCAN+rVV10 relaxations in our DFT code, 6 runs (95 atoms): 342 to 1,533 s each on 8 vCPUs (AMD EPYC).", "r²SCAN+rVV10 relaxations and responses to fields and strains, for 3 phases, in our DFT code (95 atoms): 3,895 s on 16 vCPUs (Intel Xeon).", "the phases relaxed again in r²SCAN, in our DFT code, with steps from PET-MAD (95 atoms): 490 s on 8 vCPUs (Intel Xeon).", "r²SCAN relaxations and responses to fields and strains, for 3 phases, in our DFT code (95 atoms): 1,088 s on 16 vCPUs (AMD EPYC 9R45).", "the phases relaxed again in PBEsol, in our DFT code, with steps from PET-MAD (95 atoms): 115 s on 8 vCPUs (AMD EPYC).", "PBEsol relaxations and responses to fields and strains, for 3 phases, in our DFT code (95 atoms): 781 s on 16 vCPUs (AMD EPYC).", "the phases relaxed again in LDA, in our DFT code, with steps from PET-MAD (95 atoms): 439 s on 8 vCPUs (Intel Xeon).", "LDA relaxations and responses to fields and strains, for 3 phases, in our DFT code (95 atoms): 703 s on 16 vCPUs (AMD EPYC 9R45).", "HSE06 relaxations and responses to fields and strains, for 3 phases, in our DFT code (95 atoms): 11,732 s on 16 vCPUs (AMD EPYC)."]}